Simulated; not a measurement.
{"formula": "Rb2AgCdBr5", "space_group": "Cmc2_1", "property": "refractive index and optical absorption", "method": {"name": "r²SCAN+rVV10 by independent particles, moved to HSE06's gap, without excitons, local fields, phonons or spin–orbit coupling", "program": "dft", "known_error": "In our tests on 54 crystals with direct gaps over 1.2 eV, it missed the refractive index measured below the gap by 3% on average, while Abbe numbers were about a quarter too high, and absorption near the edge was often only half the measured."}, "notes": ["The onsets share the error of HSE06's gap. In our tests on 80 compounds of Cu or Ag, HSE06 missed the measured gap by 0.35 eV on average, and was usually too narrow.", "The remaining notes are on the crystal's structure and ground state.", "r²SCAN+rVV10 puts Cu's and Ag's filled d levels too high, so such a compound's gap is typically 1 to 2 eV too narrow, and can close."], "structure": {"cell": {"a": 4.322, "b": 19.225, "c": 13.732}, "sites": [["Rb", "4a", 0, 0.1123, 0], ["Rb", "4a", 0, 0.1338, 0.3815], ["Ag", "4a", 0, 0.4578, 0.2496], ["Cd", "4a", 0, 0.2088, 0.6749], ["Br", "4a", 0, 0.0662, 0.6422], ["Br", "4a", 0, 0.2855, 0.04], ["Br", "4a", 0, 0.3073, 0.3128], ["Br", "4a", 0, 0.3487, 0.6892], ["Br", "4a", 0, 0.493, 0.9235]], "relaxed_in": "r²SCAN+rVV10", "starting_structure": "a calculated one from the Alexandria database"}, "values": {"refractive_index_at_long_wavelengths": 1.84, "electronic_permittivity": 3.37, "refractive_index_at_589_nm": 1.88, "refractive_index_at_589_nm_by_polarisation": {"along a": 1.89, "along b": 1.88, "along c": 1.87}, "birefringence_at_long_wavelengths": 0.014, "birefringence_at_589_nm": 0.016, "abbe_number": 26, "onset_of_direct_absorption_at_1_per_μm_eV": 3.53, "onset_above_band_gap_eV": 0.4, "onset_of_direct_absorption_at_10_per_μm_eV": 4.77, "direct_absorption_at_589_nm_per_μm": 0, "efficiency_of_an_ideal_solar_cell_0.5_μm_thick_by_direct_absorption_percent": 1.5}, "ground_state": {"method": "r²SCAN+rVV10", "program": "dft", "energy_above_hull_meV_per_atom": 22, "magnetic_order": "none"}, "notes_on_the_results": {"notes": ["Every transition is moved up by 0.83 eV, which makes the least direct gap 3.13 eV, as in HSE06. That is also its band gap.", "The transition across r²SCAN+rVV10's least direct gap, at Γ, is weak: its Kane energy 2|p|²/m is 0.38 eV, as a mean over polarisations (1.1 along a, 0.00 along b and 0.00 along c). The first transition at that point whose mean Kane energy is 1 eV or more lies 1.51 eV higher.", "Direct absorption that is under 1 per μm, but can still matter in a thick piece, begins at the least direct gap of 3.13 eV.", "Some polarisation reaches 1 per μm at 3.20 eV, and at 3.86 eV all of them do, a spread of 0.66 eV. By axis, it is first reached at 3.20 eV along a, 3.86 eV along b and 3.47 eV along c.", "Up to 10 eV, the mean ε₂, smoothed by 0.1 eV, has peaks of 4.3 at 7.3 eV and 4.4 at 9.4 eV.", "Sunlight (AM1.5G) offers 1.2 mA/cm² above the band gap of 3.13 eV, of which a film 500 nm thick on a mirror, with no reflection at its front, absorbs 0.6. With only the radiative loss of a perfect absorber with that gap, a film's efficiency would be 1.5%."]}, "run_times": {"this_property": ["HSE06 single point with band energies (18 atoms, 20 k-points, bands at 2 k-points): 45 s on 32 vCPUs (Intel Xeon).", "r²SCAN+rVV10 single point with independent-particle optics (18 atoms, 40 k-points, 20-point k-mesh for the optics, 191 bands, k·p interpolation between the k-points): 3.3 min on 4 vCPUs (Intel Xeon).", "r²SCAN+rVV10 single point with independent-particle optics (18 atoms, 40 k-points, 1 k-point for the optics, 35 empty bands): 1.8 min on 4 vCPUs (Intel Xeon).", "Together these used 44 vCPU-minutes."]}}